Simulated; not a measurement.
{"formula": "Cd3ZnTe4", "space_group": "P-43m", "property": "relaxed structure and formation energy", "method": {"name": "r²SCAN+rVV10", "program": "dft", "known_error": "On compounds with a large volume per atom in our tests, it missed measured formation enthalpies by 0.06 eV per atom and volumes by 1.7% on average. Its competing phases and elements may have used one too. Put on one zero, their energies agreed within 0.13 meV per atom in nine of ten, but about one magnetic run in fifty ended in another state."}, "notes": ["A learned potential took the relaxation's first steps, and DFT finished it. No distortion of lower symmetry was looked for, except any that an order of spins or orbitals brings, so the crystal may be unstable against one.", "The values with spin–orbit coupling rest on a further run, with no atom moved. All the others leave it out.", "The hull is built from a list of measured and predicted phases of these elements, in the same method. Most of those were relaxed by a learned potential and then loosely by DFT, which in a few left the potential's cell as it was.", "The formation energy is relative to hcp Cd, hcp Zn and trigonal Te.", "Our list of phases has no other structure of this formula, so none was compared.", "The gap in r²SCAN+rVV10 is typically 20 to 30% too narrow, by our tests.", "With spin–orbit coupling a gap in r²SCAN+rVV10 is usually too narrow, so it needn't be nearer the real one than the gap without."], "values": {"formation_energy_eV_per_atom": -0.513, "energy_above_hull_meV_per_atom": 8, "cohesive_energy_eV_per_atom": 2.47, "band_gap_eV": 1.29, "gap_is_direct": true, "least_direct_gap_eV": 1.29, "density_g_per_cm3": 5.77, "volume_Å3_per_atom": 32.87, "magnetic_order": "none", "formation_energy_with_spin_orbit_eV_per_atom": -0.505, "band_gap_with_spin_orbit_eV": 1.03, "least_direct_gap_with_spin_orbit_eV": 1.03, "dimensions_of_bonding": 3, "is_polar": false, "nearest_neighbours_Å": {"Zn–Te": 2.66, "Cd–Te": 2.82}, "neighbours": {"Cd": "4 Te at 2.82 Å [CdTe₄ tetrahedron, angles 107 to 114°]", "Zn": "4 Te at 2.66 Å [ZnTe₄ tetrahedron]", "Te": "1 Zn at 2.66 Å and 3 Cd at 2.82 Å"}, "lowest_mixture_of_other_formulas": [{"formula": "CdTe", "space_group": "F-43m", "share_of_atoms": 0.75, "formation_energy_eV_per_atom": -0.517, "structure_is_from": "the Materials Project"}, {"formula": "ZnTe", "space_group": "F-43m", "share_of_atoms": 0.25, "formation_energy_eV_per_atom": -0.534, "structure_is_from": "the Materials Project"}], "energy_above_that_mixture_meV_per_atom": 8}, "structure": {"cell": {"a": 6.406}, "sites": [["Cd", "3c", 0, 0.5, 0.5], ["Zn", "1a", 0, 0, 0], ["Te", "4e", 0.2393, 0.2393, 0.2393]], "relaxed_in": "r²SCAN+rVV10", "before_relaxation": {"source": "a calculated one from the Alexandria database", "space_group": "P-43m", "cell": {"a": 6.503}, "sites": [["Cd", "3c", 0, 0.5, 0.5], ["Zn", "1a", 0, 0, 0], ["Te", "4e", 0.2396, 0.2396, 0.2396]]}}, "notes_on_the_results": {"notes": ["The relaxed crystal is itself among the listed phases, one built by analogy.", "No moments survive from a start with parallel spins.", "The band gap is direct, at Γ."]}, "run_times": {"relaxation_and_ground_state": ["The learned potential PET-MAD, first guess at the structure, which DFT may not use (8 atoms): 12 s on 4 vCPUs (AMD EPYC).", "r²SCAN+rVV10 single point, 3 runs (8 atoms): from 4 s (3×3×3 k-mesh) to 10 s (32 k-points, spin-polarised) on 4 vCPUs (AMD EPYC), summing to 21 s.", "r²SCAN+rVV10 relaxation (8 atoms, 32 k-points, 5 steps): 12 s on 4 vCPUs (AMD EPYC).", "r²SCAN+rVV10 single point with band energies, 2 runs (8 atoms, 32 k-points): 7 s (bands at 19 k-points) and 8 s (bands at 8 k-points) on 4 vCPUs (AMD EPYC).", "r²SCAN+rVV10+SOC single point with band energies (8 atoms, 3×3×3 k-mesh, bands at 7 k-points): 13 s on 4 vCPUs (AMD EPYC).", "r²SCAN+rVV10+SOC single point with band energies (8 atoms, 3×3×3 k-mesh, with a search for the band edges over many further k-points): 7 s on 16 vCPUs (AMD EPYC).", "Together these used 6.7 vCPU-minutes."]}}